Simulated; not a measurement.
{"molecule": "Si(O)Me", "what": "The cross section and rate for the ionisation of methyloxosilicon by electrons, with its polarisability, in the gas", "formula": "CH3OSi", "ligands": {"Me": "methyl"}, "about": "Each species is calculated as one molecule in vacuum, in its lowest form found. Molecules are chosen to fill series, and some have never been made.", "series": ["The ions of M(O)Me, in the gas", "The ions of Si(O)X, in the gas", "The ions of Si(O)Meₙ, in the gas"], "method": {"structure": "The lowest form found of the neutral, a doublet, from starts that the learned potential OrbMol-v2 proposed. It was relaxed in ωB97X-D3(BJ), in PySCF.", "cross_section": "The binary-encounter-Bethe (BEB) model of Kim and Rudd (Phys. Rev. A 50, 3954), a formula with no fitted constant, on the binding and kinetic energies of Hartree–Fock orbitals from PySCF 2.15.1. Those are in def2-TZVP. The level with the largest share (97%) of the orbital that ωB97X-D3(BJ)'s ion lacks is moved to ωB97M-V's vertical ionisation energy, as is any that lies above that, and the others keep Hartree–Fock's energies, which are often too deep. The rates depend strongly on those levels, so they're rougher than the peak. It's the total over all the ions that a collision gives, but leaves out excitation followed by autoionisation. Orbitals of like energies are listed together. Atoms beyond Ne have that basis uncontracted, and SBKJC core potentials, after Huo and Kim (Chem. Phys. Lett. 319, 576). Ionisation from those cores is left out.", "on_G₀W₀'s_levels": "The same sum, on ωB97X-D3(BJ)'s orbitals in that basis, with their binding energies from PySCF's G₀W₀ (density-fitted, by analytic continuation), and with no level moved. Each estimates a band of the photoelectron spectrum, without spin–orbit coupling, though beyond about 20 eV a real band often breaks up into satellites. Levels that DFT puts deeper than 40 eV only keep DFT's energies, and are marked so. A level's make-up is Löwdin's, in the free atoms' orbitals. Each spin has levels of its own, which only roughly stand for the ion's multiplets.", "dipole_and_polarisability": "ωB97M-V without its VV10 term, in PySCF, with all electrons in x2c-TZVPPall and diffuse functions. The polarisability is the electronic part alone, from the dipole in small static fields."}, "checks_against_measurements": ["On 13 measured peak cross sections of main-group molecules (etchants, CO2 and halides of Si, Ga, Ge and Sn), BEB on Hartree–Fock's levels is off by a mean of 1.54 Å² (20.6%), and it misses the limits that were set beforehand (20% in values, 50% in their differences, and 85% of those with the right sign). Its mean signed error is -9.8%, and its largest is 3.71 Å². Its differences between related molecules are 38% off, and 10 of the 11 that are clearly not zero have the right sign. On those 13, BEB on G₀W₀'s levels is off by 22.7%, and misses the limits too. On 7 more (alcohols, oxides of nitrogen and C2H2), which are too few to judge, the two are off by 12.5% and 20.6%, or 16.1% and 19.5% with a rough value for SiMe4.", "The rates, and the cross sections away from the peak, aren't checked.", "On 240 measured photoelectron bands up to 20 eV, of 50 small closed-shell molecules with no metal (matched in order), G₀W₀ is off by a mean of 0.24 eV (1.6%) and at most 1.0 eV, which passes the limit of 3% that was set beforehand. On 58 measured first bands of closed shells, many with heavy atoms, G₀W₀ is off by a mean of 0.15 eV (1.3%) and at most 0.5 eV, which passes the limit of 3% that was set beforehand. Radicals' aren't checked.", "On 16 measured polarisabilities (of hydrides, halides, three metallocenes and OsO4), ωB97M-V is off by a mean of 0.31 Å³ (3.6%), which passes the limit of 6% that was set beforehand, as do its trends. It had no case like this one, so this counts as unchecked."], "vertical_ionisation_energy_eV": {"ωB97M-V": 8.9, "PBE0-D3(BJ)": 9.05, "r²SCAN-D4": 9.01, "B2GP-PLYP-D3(BJ)": 8.86, "CCSD(T)": 8.83}, "Hartree–Fock_orbitals_[binding_eV,kinetic_eV,electrons]": [[10.0, 30.1, 1, "moved to the ionisation energy"], [11.7, 47.9, 1], [12.2, 48.5, 2], [13.0, 42.9, 1], [13.0, 50.6, 1], [14.4, 47.4, 1], [15.9, 31.5, 1], [16.3, 25.6, 3], [16.3, 29.7, 1], [17.4, 29.5, 1], [26.4, 32.0, 1], [27.0, 33.0, 1], [33.3, 71.3, 1], [34.0, 72.9, 1], [306.1, 435.9, 2], [557.9, 794.6, 2]], "BEB_cross_section_Å²": {"10 eV": 0.101, "12 eV": 0.295, "15 eV": 0.948, "20 eV": 2.5, "30 eV": 4.84, "50 eV": 6.8, "70 eV": 7.25, "100 eV": 7.1, "200 eV": 5.68, "500 eV": 3.35, "1000 eV": 2.03}, "its_peak": {"eV": 76, "Å²": 7.27}, "BEB_rate_coefficient_for_Maxwellian_electrons_m³_per_s": {"kT = 2 eV": {"value": 1.8e-16, "with_the_methods'_highest_and_lowest_ionisation_energies": [1.7e-16, 1.9e-16]}, "kT = 3 eV": {"value": 1.4e-15, "with_the_methods'_highest_and_lowest_ionisation_energies": [1.4e-15, 1.4e-15]}, "kT = 5 eV": {"value": 9.2e-15, "with_the_methods'_highest_and_lowest_ionisation_energies": [9e-15, 9.2e-15]}, "kT = 10 eV": {"value": 4.9e-14, "with_the_methods'_highest_and_lowest_ionisation_energies": [4.8e-14, 4.9e-14]}}, "on_G₀W₀'s_levels": {"G₀W₀_levels_[binding_eV,kinetic_eV,electrons,make-up]": [[9.2, 33.2, 1, "26% Si 3p, 25% O 2p"], [11.0, 48.8, 1, "77% O 2p"], [11.5, 49.7, 2, "80% O 2p"], [11.7, 51.8, 1, "77% O 2p"], [12.1, 49.2, 1, "60% O 2p, 23% C 2p"], [12.9, 49.2, 1, "61% O 2p, 20% C 2p"], [15.3, 27.2, 3, "51% C 2p, 25% H 1s"], [15.5, 26.1, 2, "59% C 2p, 34% H 1s"], [15.8, 27.2, 1, "34% C 2p, 33% Si 3s"], [23.6, 33.4, 2, "52% C 2s, 36% H 1s"], [28.4, 72.6, 2, "76% O 2s"], [280.2, 435.5, 2, "99% C 1s", "DFT's"], [521.8, 793.9, 2, "100% O 1s", "DFT's"]], "BEB_cross_section_Å²": {"10 eV": 0.0667, "12 eV": 0.319, "15 eV": 1.14, "20 eV": 2.98, "30 eV": 5.52, "50 eV": 7.59, "70 eV": 8.02, "100 eV": 7.81, "200 eV": 6.2, "500 eV": 3.64, "1000 eV": 2.2}, "its_peak": {"eV": 74, "Å²": 8.03}, "BEB_rate_coefficient_for_Maxwellian_electrons_m³_per_s": {"kT = 2 eV": 2e-16, "kT = 3 eV": 1.6e-15, "kT = 5 eV": 1.1e-14, "kT = 10 eV": 5.6e-14}, "agreement": "Its first level, at 9.16 eV, is 3% above ωB97M-V's vertical ionisation energy. Its peak is 10% above that on Hartree–Fock's levels, and its rate at kT = 3 eV is 15% above theirs."}, "in_ωB97M-V": {"dipole_moment_D": 4.25, "mean_polarisability_Å³": 6.92}, "atoms_in_ωB97X-D3(BJ)_Å": "Si 0.000 0.000 0.000; O 1.094 -0.020 -1.060; C 0.170 -0.987 1.608; H 0.210 -2.046 1.337; H 1.118 -0.703 2.071; H -0.658 -0.807 2.292", "run_times": ["ωB97X-D3(BJ) relaxations of a neutral species, with its vibrations, and its single points in four functionals and with spin–orbit coupling, and its ions at that structure, its Hartree–Fock orbitals and its dipole in small fields, in PySCF (6 atoms): 198 s on 4 vCPUs (AMD EPYC).", "ωB97X-D3(BJ) single points of a neutral and its cation, with the neutral's Hartree–Fock orbitals and G0W0 levels, in PySCF (6 atoms): 25 s on 4 vCPUs (AMD EPYC)."]}